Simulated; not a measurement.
{"formula": "NaBa3Os2O9", "space_group": "P6_3/mmc", "property": "magnetic ground state among collinear orders", "method": {"name": "r²SCAN", "program": "dft", "known_error": "On oxides and halides that come out as metals without a U in our tests, it told rightly whether a magnet has a net moment or is an antiferromagnet in 25 of 44, and gave moments to 32 of 38 that have no magnetic order. Its competing phases and elements may have used any of our builds. Put on one zero, their energies agreed within 0.13 meV per atom in nine of ten, but about one magnetic run in fifty ended in another state."}, "notes": ["The moments are spins alone, and a site's is that within a sphere whose radius is about 0.4 of its atom's shortest bond. That holds only a third to three quarters of a 4d or 5d ion's spin.", "A label such as O2 counts that element's sites, in the structure's order.", "The values with spin–orbit coupling rest on a further run, with no atom moved and the spins started along c. All the others leave it out.", "The polarisation is averaged over about 0.1 eV.", "A real form can lie above another if it is made at high pressure or temperature. DFT can also misrank two forms, as r²SCAN puts rutile above anatase, and hcp Co above bcc.", "Without a U, r²SCAN can turn an insulating oxide or halide with moments into a metal.", "The magnetic orders were compared without spin–orbit coupling, which is strong on Os, and can change which is lowest.", "r²SCAN can give a metal moments that are too large, or that the real one lacks, and can choose the wrong order."], "caution": "Some of these results are doubtful; see the notes after them.", "values": {"magnetic_order": "ferromagnetic", "kind_of_order_is_decided_in_this_method": true, "net_moment_μB_per_formula_unit": 3.0, "magnetisation_T": 0.16, "site_moments_μB": {"Os": 0.63, "O2": 0.11}, "spin_polarisation_at_fermi_level_percent": 100, "whole_band_gap_of_the_insulating_spin_eV": 1.23, "with_spin_orbit": {"sizes_of_spin_moments_μB": {"Os": 0.61}, "net_spin_moment_μB_per_formula_unit": 2.98}, "without_it_on_the_same_k_points": {"sizes_of_spin_moments_μB": {"Os": 0.63}, "net_spin_moment_μB_per_formula_unit": 3.0}, "list_of_orders": [{"order": "parallel spins", "energy_meV_per_magnetic_atom": 0}, {"order": "spins opposed in none of the Os–Os pairs at 2.50 Å and all at 5.76 Å", "energy_meV_per_magnetic_atom": 5.5}, {"order": "spins opposed in all of the Os–Os pairs at 2.50 Å and none at 5.76 Å", "energy_meV_per_magnetic_atom": 10.3}, {"order": "spins opposed in half of the Os–Os pairs at 2.50 Å and 1/3 at 5.76 Å", "energy_meV_per_magnetic_atom": 14.7}]}, "structure": {"cell": {"a": 5.9, "c": 14.281}, "sites": [["Na", "2a", 0, 0, 0], ["Ba", "2b", 0, 0, 0.25], ["Ba", "4f", "1/3", "2/3", 0.0883], ["Os", "4f", "1/3", "2/3", 0.6624], ["O", "6h", 0.5082, 0.0164, 0.25], ["O", "12k", 0.18, 0.36, 0.5913]], "relaxed_in": "r²SCAN", "starting_structure": "a measured one from the Crystallography Open Database"}, "ground_state": {"method": "r²SCAN", "program": "dft", "energy_above_hull_meV_per_atom": 14}, "notes_on_the_results": {"notes": ["By their coarse meshes of k-points, the list's energies can be several meV off.", "The crystal lies 14 meV per atom above another structure of this formula, one from Alexandria in space group P-3m1.", "This is the lowest state found from 15 collinear starts. The list's distances and energies, per Os, are from rougher runs with fewer k-points, on the structure relaxed from parallel spins. With the two compared states relaxed and with the full k-points, the best other state lies 5.0 meV per Os higher. The list leaves out further states, from +19.3 up.", "The Os ions lie on a symmetry axis and, by a rough count from the net moment, may have their d level partly filled. Uniform strains that split it led to no clearly lower state, but no run started from a Jahn–Teller distortion that alternates from ion to ion. So r²SCAN could have missed a gap that needs such a distortion, or an order of the orbitals or charges.", "The ground state's Fermi level lies about 0.3 eV below a gap of about 0.6 eV, with 2 holes between them for every 30 atoms. It is a half-metal, with its gap in the minority spin.", "Spin–orbit coupling takes the ground state's density of states at the Fermi level from 0.31 to 0.38 per eV per atom."]}}